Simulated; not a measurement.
{"reaction": "Rh(C5Me5)(chd) → Rh(C5Me5) + chd", "what": "Loss of chd from (1,3-cyclohexadiene)(pentamethylcyclopentadienyl)rhodium as a neutral molecule, in the gas", "ligands": {"C5Me5": "pentamethylcyclopentadienyl", "chd": "1,3-cyclohexadiene"}, "about": "Each species is calculated as one uncharged molecule in vacuum, in its lowest form found, whatever its form in a real solid, liquid or vapour. Molecules are chosen to fill series, and some have never been made.", "series": ["Loss of chd from Rh(chd)Z as a neutral molecule, in the gas"], "method": {"program": "The DFT code, in Gaussian basis sets, with all electrons and scalar relativity (X2C).", "structures": "Shapes, conformers and spins were searched with the learned potential OrbMol-v2. The lowest few of each spin were then relaxed in PBE0-D3(BJ), which also gave the harmonic vibrations. That used x2c-TZVPPall on C and H, and the energies' basis on other atoms.", "energies": "Single points on those structures, each with a search for lower electronic states, in x2c-TZVPPall (quadruple zeta from K on) with added diffuse functions, and with no counterpoise correction. Open shells are unrestricted, and so is a singlet where that lowers it. Each species has the spin that is lowest in ωB97M-V, which is the main method. ωB97M(2) is a double hybrid. Its second-order term can fail badly for a partly filled d shell, above all in the first row.", "CCSD(T)": "On restricted Hartree–Fock orbitals, in x2c-TZVPPall, plus MP2's change on going to x2c-QZVPPall with added diffuse functions. Hf to Hg instead have cc-pwCVTZ-PP and cc-pwCVQZ-PP, with core potentials. The valence is correlated, with any shells just under it, and the rest is frozen. It isn't extrapolated to a complete basis.", "thermal_terms": "An ideal gas at 1 bar, of rigid rotors with PBE0-D3(BJ)'s unscaled harmonic vibrations. The entropy of modes under about 100 cm⁻¹ is damped by Grimme's formula. Only one conformer counts, so entropies and free energies of floppy molecules are rough. All the methods share these terms, and the spin–orbit shift.", "charges_and_bond_orders": "Intrinsic charges and spin populations come from the DFT code's own form of intrinsic atomic orbitals, and bond orders are Wiberg–Mayer indices in similar orbitals.", "spin_orbit_coupling": "Its shift is that of self-consistent two-component PBE0, in a triple-zeta basis with spin–orbit core potentials on heavy atoms. A light degenerate radical has its first-order lowering instead, and a free F, Cl or Br atom has its hydride's shift plus that lowering (an atom's from the DFT code's built-in PBE atom)."}, "check_against_measurements": "This reaction counts as unchecked, as the check had too few cases like it. On 25 measured binding enthalpies of neutral ligands (mostly CO on transition metals, and amines and ethers on group 13), ωB97M-V is off by a mean of 13 kJ/mol (12%), and misses the marks that were set beforehand.", "check_of_the_search": "Of 139 random reactions that were searched again, with 2.5 times the effort and other random starts, 0 of 263 species and 2 of 32 saddles came out over 4 kJ/mol lower. The largest fall in a barrier was 41 kJ/mol (13%). The reaction enthalpies moved by a mean of 0.1 kJ/mol (0.04%). That leaves out 1 whose repeat hadn't ended.", "doubts": ["Some of these results are doubtful; see the notes after them."], "products_less_reactants": {"enthalpy_at_298_K_kJ_per_mol": {"ωB97M-V": 324.2, "PBE0-D3(BJ)": 342.1, "r²SCAN-D4": 359.2, "ωB97M(2)": 388.3, "CCSD(T)": 375.0}, "agreement": "The 5 values agree on its sign. They span 64 kJ/mol, or 20% of ωB97M-V's.", "its_parts_kJ_per_mol": {"ωB97M-V electronic energy": 333.5, "spin–orbit shift": -0.9, "PBE0-D3(BJ) zero-point energy": -11.2, "heating to 298 K": 2.7}, "PBE0-D3(BJ)_entropy_at_298_K_J_per_mol_K": 207, "ωB97M-V_Gibbs_energy_at_1_bar_kJ_per_mol": {"298 K": 263, "500 K": 219, "700 K": 175}, "D3(BJ)_dispersion's_part_of_PBE0's_value_kJ_per_mol": 29.6}, "the_broken_bond_in_PBE0-D3(BJ)": {"ligand": "chd", "binds": "by 4 of its 4 possible donor atoms", "distances_Å": {"Rh–C": [2.093, 2.094, 2.127, 2.128]}, "sum_of_those_bonds'_orders": 1.77, "ligand's_intrinsic_charge_e": -0.39, "ligand's_Bader_charge_e": -0.29, "electronic_energy_to_part_the_unrelaxed_fragments_kJ_per_mol": 532, "their_relaxation_afterwards_kJ_per_mol": {"the rest": -3, "the ligand": -176}}, "ceilings_on_the_rate": {"method": "A rough ceiling, as no path was searched: the equilibrium constant, times the rate at which the two products would rejoin if every collision of hard spheres 5 Å across did so, and at most kT/h. A barrier to rejoining, a change of spin or the need to line up makes the real rate lower, perhaps by powers of ten. It's the forward rate alone, in the high-pressure limit, so a small molecule at a reactor's pressure can be far slower, and a surface far faster. The rates aren't checked against measurements, and an error of 10 kJ/mol changes one 8-fold at 300 °C. The methods share their entropies, whose error can be tenfold too, and isn't in the spread.", "200 °C": {"log10_of_the_rate_per_s": {"ωB97M-V": -15.1, "PBE0-D3(BJ)": -17.1, "r²SCAN-D4": -19.0, "ωB97M(2)": -22.2, "CCSD(T)": -20.7}, "spread_across_methods_in_powers_of_ten": 7.1, "in_ωB97M-V": {"set_by": "the products' parting", "ΔH_kJ_per_mol": 323, "log10_of_the_prefactor_of_exp(−ΔH/RT)_per_s": 20.6}}, "300 °C": {"log10_of_the_rate_per_s": {"ωB97M-V": -8.8, "PBE0-D3(BJ)": -10.4, "r²SCAN-D4": -12.0, "ωB97M(2)": -14.7, "CCSD(T)": -13.4}, "spread_across_methods_in_powers_of_ten": 5.8, "in_ωB97M-V": {"set_by": "the products' parting", "ΔH_kJ_per_mol": 322, "log10_of_the_prefactor_of_exp(−ΔH/RT)_per_s": 20.5}}, "400 °C": {"log10_of_the_rate_per_s": {"ωB97M-V": -4.4, "PBE0-D3(BJ)": -5.8, "r²SCAN-D4": -7.1, "ωB97M(2)": -9.4, "CCSD(T)": -8.4}, "spread_across_methods_in_powers_of_ten": 5.0, "in_ωB97M-V": {"set_by": "the products' parting", "ΔH_kJ_per_mol": 320, "log10_of_the_prefactor_of_exp(−ΔH/RT)_per_s": 20.4}}}, "species": [{"species": "Rh(C5Me5)(chd)", "name": "(1,3-cyclohexadiene)(pentamethylcyclopentadienyl)rhodium", "formula": "C16H23Rh", "spin": "singlet", "spins_tried": ["singlet", "triplet"], "starts_relaxed": {"by the learned potential": 54, "by DFT, until clearly higher": 3}, "in_PBE0-D3(BJ)": {"bonds_to_the_centre": [{"ligand": "C5Me5", "count": 1, "binds": "by 5 of its 5 possible donor atoms", "distances_Å": {"Rh–C": [2.191, 2.191, 2.205, 2.208, 2.258]}, "sum_of_those_bonds'_orders": 1.14, "ligand's_intrinsic_charge_e": -0.3}, {"ligand": "chd", "count": 1, "binds": "by 4 of its 4 possible donor atoms", "distances_Å": {"Rh–C": [2.093, 2.094, 2.127, 2.128]}, "sum_of_those_bonds'_orders": 1.77, "ligand's_intrinsic_charge_e": -0.39}], "angles_degrees": {"C5Me5–Rh–chd": [177]}, "centre's_charge_e": {"intrinsic": 0.69, "Bader": 0.47}, "dipole_moment_D": 1.39, "highest_filled_level_eV": -5.11, "orbital_gap_eV": 4.8, "zero_point_energy_kJ_per_mol": 912.3, "entropy_at_298_K_J_per_mol_K": 571, "strongest_harmonic_infrared_bands_[cm⁻¹,km/mol]": [[3019, 160], [3036, 234], [3081, 35], [3106, 43], [3137, 119]], "atoms_Å": "Rh 0.000 0.000 0.000; C -0.731 -2.787 1.637; C 0.157 -1.598 1.511; C 1.369 -1.544 0.736; C 1.939 -2.662 -0.065; C 1.960 -0.270 0.942; C 3.264 0.196 0.395; C 1.117 0.467 1.847; C 1.412 1.825 2.385; C 0.031 -0.372 2.227; C -1.035 -0.037 3.211; H -0.782 -3.346 0.702; H -0.368 -3.473 2.410; H -1.748 -2.499 1.905; H 1.154 -3.282 -0.499; H 2.567 -3.310 0.556; H 2.555 -2.291 -0.884; H 3.486 -0.277 -0.561; H 3.268 1.275 0.238; H 4.084 -0.040 1.081; H 1.908 2.448 1.641; H 2.069 1.771 3.259; H 0.500 2.339 2.691; H -1.970 -0.546 2.976; H -0.745 -0.336 4.224; H -1.237 1.034 3.231; C -0.177 -0.327 -2.990; C 0.483 1.038 -2.787; C 0.157 1.579 -1.417; C -1.166 1.494 -0.890; C -1.780 0.225 -1.079; C -0.956 -0.720 -1.759; H -0.838 -0.318 -3.866; H 0.579 -1.091 -3.188; H 1.568 0.957 -2.885; H 0.160 1.749 -3.559; H 0.734 2.450 -1.115; H -1.627 2.267 -0.288; H -2.735 -0.020 -0.630; H -1.298 -1.752 -1.740"}}, {"species": "Rh(C5Me5)", "name": "(pentamethylcyclopentadienyl)rhodium", "formula": "C10H15Rh", "spin": "triplet", "⟨S²⟩_in_ωB97M-V": 2.005, "spins_tried": ["singlet", "triplet", "quintet"], "electronic_energies_of_other_low_spins_over_this_one_kJ_per_mol": {"broken-symmetry singlet (a mixture of spins, with ⟨S²⟩ = 1.01 in ωB97M-V)": {"ωB97M-V": 22.1, "PBE0-D3(BJ)": 23.2, "r²SCAN-D4": 20.0, "ωB97M(2)": 19.9}}, "starts_relaxed": {"by the learned potential": 58, "by DFT, until clearly higher": 3}, "in_PBE0-D3(BJ)": {"bonds_to_the_centre": [{"ligand": "C5Me5", "count": 1, "binds": "by 5 of its 5 possible donor atoms", "distances_Å": {"Rh–C": [2.221, 2.221, 2.221, 2.221, 2.222]}, "sum_of_those_bonds'_orders": 1.54, "ligand's_intrinsic_charge_e": -0.42}], "centre's_charge_e": {"intrinsic": 0.42, "Bader": 0.24}, "centre's_intrinsic_spin_population": 1.34, "dipole_moment_D": 0.67, "highest_filled_level_eV": -4.23, "orbital_gap_eV": 2.46, "zero_point_energy_kJ_per_mol": 579.0, "entropy_at_298_K_J_per_mol_K": 476, "strongest_harmonic_infrared_bands_[cm⁻¹,km/mol]": [[317, 46], [1035, 56], [3024, 269], [3095, 46], [3129, 85]], "atoms_Å": "Rh 0.000 0.000 0.000; C -3.143 -0.893 -0.751; C -2.213 -0.136 0.133; C -1.647 -0.612 1.359; C -1.886 -1.950 1.969; C -0.927 0.469 1.964; C -0.288 0.447 3.310; C -1.048 1.613 1.111; C -0.558 2.986 1.418; C -1.843 1.240 -0.021; C -2.321 2.158 -1.092; H -3.077 -0.555 -1.786; H -4.184 -0.767 -0.434; H -2.928 -1.962 -0.738; H -1.051 -2.260 2.599; H -2.029 -2.719 1.208; H -2.784 -1.945 2.598; H 0.092 -0.545 3.558; H 0.547 1.146 3.369; H -1.003 0.727 4.092; H -1.303 3.556 1.984; H -0.342 3.548 0.509; H 0.354 2.962 2.016; H -3.269 2.634 -0.814; H -1.603 2.955 -1.288; H -2.489 1.627 -2.030"}}, {"species": "chd", "name": "1,3-cyclohexadiene", "formula": "C6H8", "smiles": "C1=CCCC=C1", "spin": "singlet"}], "notes_on_the_results": {"doubts": ["ωB97M-V's reaction energy is 51 kJ/mol below CCSD(T)'s 384 (both electronic), so the main value is unsure."]}, "run_times": ["search over shapes, conformers and spins, with the learned potential OrbMol-v2, 3 runs (14 to 40 atoms): 26 to 345 s each on 4 vCPUs (AMD EPYC).", "PBE0-D3(BJ) relaxations and vibrations, in the DFT code, 2 runs (26 to 40 atoms): 626 to 973 s each on 16 vCPUs (AMD EPYC).", "single points in four functionals, with PBE0's charges and bond orders, in the DFT code, 3 runs (26 to 40 atoms): 343 to 641 s each on 16 vCPUs (AMD EPYC).", "PBE0-D3(BJ) relaxations and vibrations, in the DFT code (14 atoms): 26 s on 4 vCPUs (AMD EPYC).", "single points in four functionals, with PBE0's charges and bond orders, in the DFT code (14 atoms): 58 s on 4 vCPUs (AMD EPYC).", "PBE0 single points without and with spin–orbit coupling, in the DFT code (40 atoms): 42 s on 16 vCPUs (AMD EPYC).", "CCSD(T) in a triple-zeta basis, and MP2 in a quadruple-zeta one, in the DFT code, 2 runs (26 to 40 atoms): 275 to 277 s each on one H200.", "PBE0 single points without and with spin–orbit coupling, in the DFT code (26 atoms): 424 s on 8 vCPUs (AMD EPYC).", "PBE0 single points without and with spin–orbit coupling, in the DFT code (14 atoms): 6 s on 4 vCPUs (AMD EPYC).", "CCSD(T) in a triple-zeta basis, and MP2 in a quadruple-zeta one, in the DFT code (14 atoms): 39 s on 16 vCPUs (AMD EPYC).", "PBE0-D3(BJ) single points of the two unrelaxed fragments, in the DFT code (26 atoms): 26 s on 16 vCPUs (AMD EPYC)."]}